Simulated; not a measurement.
{"formula": "SrZrF6", "space_group": "Cmme", "property": "surface energy and band edges", "of": {"face": "(2 0 1)", "termination": "2 F, with 2 F at 0.12 Å and 2 F at 0.75 Å beneath it as cut"}, "method": {"name": "r²SCAN on a slab, with HSE06 for the band edges that are marked so", "program": "dft", "known_error": "In our tests on ten faces, ionisation energies were on average 0.4 eV off in HSE06 and 0.8 in r²SCAN, and up to 1.1 and 1.7 too low (MgO), and seven faces' affinities 0.3 and 0.4 eV off on average, and up to 0.9 and 1.2; the surface energy is untested."}, "notes": ["The band edges are the crystal's own, and leave out the face's states in the gap.", "The cut breaks 11.2 Sr–F (2.48 to 2.89 Å) and 5.6 Zr–F (2.22 Å) bonds per nm², for the two new faces together.", "The slab is bare and stoichiometric. A learned potential (PET-OMat) chose its cut and starting positions, from which r²SCAN relaxed it, with its middle held. A reconstruction may have been missed.", "The remaining notes are on the crystal's structure and ground state.", "The gap of a halide in r²SCAN is typically 25 to 35% too narrow, by our tests."], "caution": "Some of these results are doubtful; see the notes after them.", "structure": {"cell": {"a": 7.55, "b": 10.946, "c": 5.332}, "sites": [["Sr", "4g", 0, 0.25, 0.4531], ["Zr", "4a", 0.25, 0, 0], ["F", "8m", 0, 0.0764, 0.1543], ["F", "16o", 0.1888, 0.1281, 0.7385]], "relaxed_in": "r²SCAN", "starting_structure": "a calculated one from the Materials Project", "slab": {"atoms": 96, "thickness_A": 18.5, "surface_cell": {"a": 8.52, "b": 8.52, "gamma": 79.9}}}, "values": {"surface_energy_J_per_m2": 0.46, "ionisation_energy_eV": 9.35, "electron_affinity_eV": 2.16, "ionisation_energy_hse06_eV": 10.46, "electron_affinity_hse06_eV": 1.74, "gap_at_face_eV": 6.73, "filled_surface_states_above_valence_top_eV": 0.46, "tensile_surface_stress_averaged_over_directions_N_per_m": 1.7, "outer_atoms_move_out_from_slab_middle_A": {"F": -0.02}}, "ground_state": {"method": "r²SCAN", "program": "dft", "energy_above_hull_meV_per_atom": 0, "magnetic_order": "none"}, "notes_on_the_results": {"notes": ["The gap is wider than any in our tests, so the band edges may be off by more than in those."]}, "run_times": {"this_property": ["The learned potential PET-OMat, first guess at the structure, which DFT may not use (16 atoms): 17 s on 4 vCPUs (AMD EPYC).", "The learned potential PET-OMat, screening and relaxations of candidate slabs, 3 runs (at most 128 atoms): from 2.4 min (1 face) to 12 min (14 faces) on 16 vCPUs (AMD EPYC), summing to 18 min.", "r²SCAN relaxation in a fixed cell, 3 runs (cell with vacuum): from 38 s (32 atoms, 12 k-points, 6 steps) to 66 s (64 atoms, 4 k-points, 7 steps) on 4 vCPUs, summing to 2.8 min.", "r²SCAN single point, 6 runs: from 10 s (16 atoms, 4×4×4 k-mesh) to 79 s (48 atoms, 12 k-points, cell with vacuum) on 4 vCPUs (Intel Xeon), summing to 3.1 min.", "r²SCAN relaxation in a fixed cell, 5 runs (cell with vacuum): from 40 s (48 atoms, 6 k-points, 6 steps) to 89 s (48 atoms, 12 k-points, 8 steps) on 16 vCPUs (Intel Xeon), summing to 5.4 min.", "r²SCAN single point, 8 runs (cell with vacuum): from 15 s (48 atoms, 4 k-points) to 72 s (80 atoms, 12 k-points) on 16 vCPUs (Intel Xeon), summing to 5.1 min.", "r²SCAN single point (32 atoms, 6 k-points, cell with vacuum): 32 s on 4 vCPUs (Intel Xeon).", "r²SCAN single point with band energies, 4 runs (cell with vacuum): from 69 s (48 atoms, 16 k-points, bands at 29 k-points) to 1.8 min (80 atoms, 12 k-points, bands at 20 k-points) on 16 vCPUs (Intel Xeon), summing to 5.9 min.", "r²SCAN single point with band energies, 2 runs (16 atoms, 36 k-points, bands at 1 k-point): 10 to 11 s each on 4 vCPUs (Intel Xeon).", "HSE06 single point with band energies (16 atoms, 36 k-points, bands at 1 k-point): 21 s on 16 vCPUs (AMD EPYC).", "HSE06 single point, 4 runs (cell with vacuum): from 47 s (32 atoms, 6 k-points) to 1.8 min (64 atoms, 4 k-points) on 16 vCPUs (Intel Xeon), summing to 4.9 min.", "Together these used 11 vCPU-hours.", "These runs were for 4 cuts of its faces together."]}}